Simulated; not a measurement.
{"formula": "CaMgPdAg", "space_group": "F-43m", "property": "plasma frequency and Fermi velocity", "method": {"name": "r²SCAN", "program": "The DFT code and BoltzTraP2 26.3.1", "known_error": "In our tests on 28 metals, its plasma frequencies missed the measured ones by 13% in the median and were mostly too high, most of all in the magnets Fe and FeSn, at 1.7 and 2.6 times the measured."}, "notes": ["BoltzTraP2 interpolated the bands from 104 irreducible k-points. The sums over the Fermi surface are at 300 K, without spin–orbit coupling. The plasma frequency is Drude's, unscreened. All electrons are taken to have one mean free path λ, which isn't calculated. Correlations that make electrons heavier are left out."], "structure": {"cell": {"a": 6.85}, "sites": [["Ca", "4a", 0, 0, 0], ["Mg", "4b", 0.5, 0.5, 0.5], ["Pd", "4c", 0.25, 0.25, 0.25], ["Ag", "4d", 0.75, 0.75, 0.75]], "relaxed_in": "r²SCAN", "starting_structure": "a calculated one from the Alexandria database"}, "values": {"plasma_frequency_eV": 6.61, "rms_fermi_velocity_1e5_m_per_s": 9.46, "resistivity_times_mean_free_path_1e-16_ohm_m2": 10.8}, "ground_state": {"method": "r²SCAN", "program": "dft", "energy_above_hull_meV_per_atom": 101, "magnetic_order": "none"}, "notes_on_the_results": {"notes": ["On their own k-mesh, these sums have 0.38 states per eV and atom at the Fermi level."]}, "run_times": {"this_property": ["r²SCAN single point with band energies, 3 runs (4 atoms, 8×8×8 k-mesh): from 11 s (bands at 45 k-points) to 23 s (bands at 320 k-points) on 4 vCPUs (Intel Xeon), summing to 50 s.", "BoltzTraP2, band interpolation and Boltzmann transport, 2 runs (4 atoms, 4 bands): 8 s (104 irreducible k-points) and 9 s (45 irreducible k-points) on 4 vCPUs (AMD EPYC).", "Together these used 4.5 vCPU-minutes."]}}